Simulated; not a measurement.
{"film": "Rh", "face": "Rh(100)", "precursor": "[RhCl(CO)2]2", "co_reactants": ["Si2H6"], "about": "A calculated cycle of thermal atomic layer deposition (ALD), in growth on one face of the film itself, so it says nothing of nucleation on another material. Its values are calculated, and use a measurement only where they say so. The precursor and the process may never have been tried, and volatility wasn't calculated. * marks an adsorbed species, (g) a gas and (s) a solid. Formulas show which atoms are joined, and no multiple bonds.", "caveat": "In rev-vdW-DF2's tests of this slab with Cl, CO and an adatom, a finer k-mesh than the energies' moved an energy of adsorption by up to 0.01 eV (0.6%), a wider cell (where the site was the same) by 0.007 eV (0.4%), and more held layers by 0.02 eV (1.1%), where the percentages are of those energies' mean size.", "series": ["Thermal ALD on Rh(100) with Si2H6, in which the metal's precursor changes", "Thermal ALD on Rh(100) from [RhCl(CO)2]2, in which the co-reactant changes", "Thermal ALD from [RhCl(CO)2]2 and Si2H6, in which the film or its face changes"], "conditions": "[RhCl(CO)2]2 at 10 Pa for 2 s, then Si2H6 at 100 Pa for 10 s, each followed by 5 s in vacuum. Single RhCl(CO)2 units are in equilibrium with larger molecules, which are taken to land as such units with no barrier.", "method": {"slab": "The slab was cut from the crystal at rev-vdW-DF2's lattice (a = 3.811 Å), and is 7.6 Å thick, with its lowest 60% of atoms held. In rev-vdW-DF2 its surface energy is 14% above that of the lowest face that was tried, (111).", "dft": "Plane-wave PAW DFT in our DFT code. Each adsorbed fragment and each step was calculated alone on a slab about 11 to 14 Å wide. Learned potentials proposed poses and paths, and rev-vdW-DF2 gave the structures and the adsorbates' harmonic vibrations. r²SCAN+rVV10, optB88-vdW and RPBE are single points on those. optB88-vdW is close kin to rev-vdW-DF2, so their agreement shows little. RPBE has no dispersion, and can leave a molecule unbound on those structures, which acts as a false barrier to its landing, so its kinetics means little for bulky precursors.", "network": "The steps were listed by rule: the loss of each ligand, the scissions of small fragments, chosen transfers of H and of ligands, and the ways to volatile products. A step outside that list may be faster. A metal complex or silane that any of our cycles doses is taken only in the pose in which it lands, even where a step makes it on the face. Some have a form that is lower by 0.2 to about 2 eV, so such a step can be far too slow. No step here joins C* to C2*, which can matter. ", "rates": "Harmonic transition-state theory, on the adsorbates' own modes less a saddle's lowest, with those under 50 cm⁻¹ raised to that, and ideal gases with their full entropy. There's no tunnelling, and equivalent paths count once. Diffusion and a molecule's landing in its adsorbed state are assumed to have no barrier. An atom joins or leaves a solid, with no barrier, as a bare adatom. On a flat face a lone one usually lies well above the solid, so the last ligand may leave more easily at a real step or island. A metal atom can also do so with one of the face's O, as at a kink, and in a further run with one halogen. Either can give etching, which may or may not be real. Where DFT's layers of a compound film's own elements, or of Al or Zn, gather into islands, atoms also pass straight between those and the solids, which can speed etching as well as growth, though a step's values are a lone adatom's. Other atoms first have to leave theirs.", "simulation": "Our own mean-field rate equations, with 15 sites a nm² and nothing fitted to measurements, ran from the clean face for up to 100 cycles. Residues can go on building up for thousands, so even a growth that isn't marked as still changing may later fall, or stop. By-products never return, one with a metal, Si or B but no C or H leaves no faster than its vapour pressure in that functional allows (where it isn't also a reactant, and the calculated solids and 100 Pa of O2 can make it up; RPBE's is often many powers of ten above the others', and can give false etching), and the face keeps its structure. In a cycle, residues stay on top and block the face, and a solid that their chemical potentials favour is only noted. The precursor was also run by itself, on the steps that all its cycles on this face share, and once more with its metal's carbides, nitrides, oxides and phosphides free to grow and one atomic layer of the film within reach. Any carbon of its own can also become graphite, with no barrier, in a third such run, and in no other. In those three its own O, and its N except on a nitride, are crowded as its other fragments are. No other solid has a surface of its own, so the model can miss the growth of an oxide that ends a real window. The cycles ended sooner only where they repeated exactly, or were very slow to integrate. Any others are marked as still changing if their deposit varied by over 5% plus 0.005 atoms a nm² in the last 30, unless they swing. A swing's mean can depend on the time steps. Si or B that nothing takes up stays adsorbed, so its dose limits itself by assumption. Bare foreign adatoms that are under 1e-20 a site name no solid, unless the face also holds islands of them, or bare carbon chains. A gas whose solids weren't calculated is assumed to have another halide's vapour pressure: RhCl3 takes RhI3's. In rev-vdW-DF2 at 300 °C, 37 pairs of one metal's like chlorides, bromides and iodides, of which at least one was under 100 Pa, differed by a mean 0.8 powers of ten (6% of the free energy of vaporisation), and Mo's and Rh's fluorides by up to 4.", "crowding": "A fragment's binding weakens as in DFT's layers of it, or of one with the same two or more atoms other than H, and steeply beyond the densest, which a small cell can make too sharp for a large ligand. Any other, and NH3, is raised by the layer's spreading pressure times its van der Waals footprint, and if it's volatile by at most its binding. Any attraction in DFT's layers is left out, unless single atoms gather into islands. A gas with a calculated vapour pressure counts as volatile above 1e-4 Pa, a sharp switch that can itself start or stop the growth. Only this cycle's own layers lend their curves, so another cycle on this face may crowd the same fragment differently. A molecule that may lie on top of the layer takes almost no room, so one that evaporates slowly can pile up past a layer. A metal complex's saddle is raised as its reactants are, and any other by the mean of its two sides. There are no hydrogen bonds between unlike species, so NH3 and H2O are hindered too much. In 5678 of our rev-vdW-DF2 calculations of a fragment or a saddle in a layer of another, made after this rule was chosen, the mean rise was 0.52 eV, and 0.80 eV by this rule, whose mean error was 0.50 eV (77% of the rises' mean size). 40% of those layers were of O, CO, Cl or F, and 75% on pure metals. A full layer can jam, since a step's products need their whole size in it, which can give a false lack of growth. Growth can be very sensitive to those sizes: making one residue 7% smaller cut one cycle's a hundredfold, and giving fragments that differ only in H their own sizes, in place of one, moved some onsets by over 200 K, in several functionals alike. The model also assumes that H crowds only H, that bare metal atoms crowd only each other, that a co-reactant's own O, N, halogen, Si, B, Al or Zn species crowd only each other (but for O beside a halide or oxide precursor), and that all the rest crowd each other. In DFT's layers those groups do crowd each other. The assumption stands in for a real layer's defects and for reactions on top of it, so the groups' amounts can add up to more than a real face holds. One further run has a single group."}, "checks_against_measurements": ["This model missed our pass mark against published processes (70% of each outcome right, and temperatures within 50 K, better than guessing their median and 75% in order). So did an earlier version, whose cases guided its changes. It ran at its own doses, on flat faces, and is fitted to no case, but wasn't built blind to any. Growth counted, self-limited or not, at any temperature that the paper tried, unless one foreign solid stayed favoured. The figures are rev-vdW-DF2's. Its new cases are too few for a pass. Of 6 processes that grew the metal, it grew it in 3, but all of those are just old cases with one more dose. In 6 that grew an oxide or a nitride, it grew no metal, but nothing else either. For 7 precursors, its temperatures of decomposition were a mean 219 K from the published ones (42% of the absolute temperature; +162 K with its sign), or 120 K (23%; +40 K) if their carbon can become graphite, against 85 K for guessing their median. Many of the published ones are only upper bounds, and one is disputed. On the old cases, which are no test of the changes, it grew the metal in 19 of the 24 that did (RPBE in 4, and rev-vdW-DF2 in 2 if every adsorbate crowds every other), and wrongly in 3 of the 11 that didn't. It was off by 78 K (16%; +58 K) in 18 lowest reported temperatures of growth, against 47 K for guessing, and by 267 K (50%; +255 K) in 8 of decomposition, or 126 K (24%; +37 K) with graphite, against 86 K. Temperatures outside 50 to 650 °C count as those ends, and without graphite 9 of the 15 precursors didn't decompose below 650 °C. Most of the processes that grew the metal burn the ligands of Ru, Rh or Ir, and none confirms the model's growth from a chloride, or of a silicide or an aluminide.", "The model also missed our pass mark on published processes for Co, Cu, Ni, Pt, W and four nitrides, with no silicide or aluminide among them. They were listed beforehand, but the model was then changed after runs on closely related cycles, and a few weren't calculated. In rev-vdW-DF2 it grew the metal in 13 of 15 that did (7 if every adsorbate crowds every other, and 4 in RPBE), though two of those were only a Cu precursor's own decomposition. The count stayed at 13 until more of nitrogen's steps were added, which made it 14, but that came after these results had been seen, so the gain is no test. It grew the metal in just 2 of 12 more that had been set aside as poorer tests. It grew a conducting nitride in 2 of 10 that did, and only from 450 °C. Of 28 that gave an oxide, another nitride or nothing, it wrongly grew the conductor in 11 (4 with that crowding), and nothing in 14. With O₂ or O₃ as the only co-reactant, all 12 processes of Co, Cu, Ni and W really gave oxides, but it gave the metal in 7. It was off by a mean 122 K (23% of the absolute temperature; +89 K with its sign) in 11 lowest reported temperatures of growth, most of all on the nitrides, against 79 K for guessing their median. In 11 temperatures of decomposition, many only bounds and none on Cu or Ni, it was off by 264 K (51%; +264 K), or 135 K (26%; +84 K) with graphite, against 66 K. Those figures count as 650 °C the 2 that didn't grow below that, and the 7 that didn't decompose (1 with graphite).", "Against the tabulated enthalpies of 26 whole reactions of 12 precursors (halides, carbonyls and RuO₄), for each molecule of precursor, the mean absolute error was 1.57 eV (47% of the mean size) in rev-vdW-DF2, 1.59 (47%) in r²SCAN+rVV10, 1.94 (57%) in optB88-vdW and 1.76 (52%) in RPBE. Every one was too far uphill in every method, so the methods' spread doesn't show this error. VASP repeated three of them in all but RPBE, and was a further 0.05 to 0.36 eV uphill (2% to 13% of the error). In rev-vdW-DF2, 93 differences between them of over 0.3 eV (5.1 on average) were 15% off, and 95% had the right sign. So rev-vdW-DF2 missed our pass mark (0.5 eV and 15%). For 3 that burn two precursors' ligands, the mean absolute error was 5.53 eV (8.9% of the mean size) in rev-vdW-DF2, 4.46 (7.1%) in r²SCAN+rVV10, 5.67 (9.1%) in optB88-vdW and 4.88 (7.8%) in RPBE. So rev-vdW-DF2 missed our pass mark (the same).", "Against 15 barriers of small molecules on Ru, Rh, Ir and NiAl, derived from measurements (three are those of functionals that match molecular beams, one of them RPBE), the mean absolute error was 0.41 eV (46% of the mean size) in rev-vdW-DF2, 0.50 (55%) in r²SCAN+rVV10, 0.35 (39%) in optB88-vdW and 0.16 (18%) in RPBE. On average rev-vdW-DF2 put the 7 from the gas 0.56 eV (77%) too low, the 5 splittings on the surface 0.29 eV (31%) too low and the 3 recombinations 0.28 eV (22%) too high. In rev-vdW-DF2, 29 differences between them of over 0.2 eV (0.87 on average) were 58% off, and 86% had the right sign. So rev-vdW-DF2 missed our pass mark (0.2 eV and 25%, with differences under 50% off and 85% right in sign). RPBE met it. Trends between faces are barely tested. No measured case had a halogen, a precursor or a large ligand, or was on Mo or a silicide.", "Against 9 binding energies of H, O and small molecules on Ru, Rh and Ir, derived from measurements, the mean absolute error was 0.33 eV (29% of the mean size) in rev-vdW-DF2, 0.49 (43%) in r²SCAN+rVV10, 0.33 (29%) in optB88-vdW and 0.29 (25%) in RPBE. In rev-vdW-DF2, all of them were too strong. RPBE's error is mostly that of NH₃ and two alkanes, which it binds too weakly or not at all. In rev-vdW-DF2, 7 differences between them of over 0.2 eV (0.61 on average) were 25% off, and 100% had the right sign. So rev-vdW-DF2 missed our pass mark (0.2 eV and 25%, with differences under 50% off and 85% right in sign). Trends between faces are barely tested. No measured case had a halogen, a precursor or a large ligand, or was on Mo or a compound."], "this_network": {"fragments": 63, "steps": {"with a saddle": 77, "with no saddle on their lowest proposed path": 4, "with an estimated top": 4, "dropped, since a fragment of theirs falls apart by itself": 14}, "layers": 14}, "how_steps_are_given": "Each functional's list is the reaction energy and the barrier (electronic, in eV), and log10 of the rate constant per second at 200, 300 and 400 °C. All are for the bare face, and count from reactants that lie apart, so crowding changes them. A rate is the constant times each reactant's coverage, and a landing's is for one site at its dose's pressure. The bonds and the prefactor are rev-vdW-DF2's, and the prefactor goes with the electronic barrier at 300 °C. The lists of fastest steps rank only scissions, chosen transfers and desorption, and not additions or most other reverse steps, which may be faster.", "cycle": {"simulation": "rev-vdW-DF2's at 100 °C", "outcome": "self-limited growth, with solid RhSi favoured", "its mean cycle's balance for each Rh atom, to two figures, without traces but with side reactions, which an endless supply of gas can make huge": "0.5 [RhCl(CO)2]2(g) + 0.21 Si2H6(g) → Rh(s) + 0.14 SiHCl3(g) + 0.28 SiCl2(g) + 2 CO(g) + 0.56 H2(g)", "doubt": "For its gases to leave at 100 °C, the model's crowding has to weaken their binding: SiCl2's by at least 2.2 eV. On a real face they may stay, or react in another way.", "route": "One closed route along that cycle's net flows, for one unit of Rh. Others run beside it, so its net reaction needn't be the balance.", "net": {"reaction": "1/2 [RhCl(CO)2]2(g) + 1/4 Si2H6(g) → Rh(s) + 1/2 SiCl2(g) + 2 CO(g) + 3/4 H2(g)", "electronic energy, and free energy at 200, 300 and 400 °C with each gas at 1 bar, in eV": {"rev-vdW-DF2": [1.53, -0.26, -0.6, -0.93], "r²SCAN+rVV10": [1.82, 0.03, -0.31, -0.64], "optB88-vdW": [1.53, -0.26, -0.6, -0.93], "RPBE": [1.63, -0.16, -0.5, -0.83]}, "agreement": "The functionals agree on the sign at 300 °C, where they differ by up to 0.29 eV, or 58% of its mean size.", "by_other_methods": {"about": "Enthalpy at 298 K, partly from measurement. The gases and the solid's free atoms are in each method, in Gaussians, with rev-vdW-DF2's vibrations. The atoms condense by their elements' measured enthalpies of sublimation (CRC Handbook, 2000), and a compound forms from its elements in rev-vdW-DF2. It has no spin–orbit coupling, whose lowering of a heavy atom would put deposition further downhill. No rate or simulation uses it. Against the tabulated enthalpies of 12 reductions of gaseous halides and oxides by H₂, the mean absolute error was 0.46 eV (20% of the mean size) in ωB97M-V, 0.55 (23%) in ωB97M(2) and 0.35 (15%) in CCSD(T). So ωB97M-V missed our pass mark (0.5 eV and 15%). On the 26 reactions by which the slabs' methods were checked, the mean absolute error was 0.72 eV (21% of the mean size) in ωB97M-V, 0.85 (25%) in ωB97M(2) and 0.32 (9.4%) in CCSD(T). On the 3 that burn ligands, the mean absolute error was 1.68 eV (2.7% of the mean size) in ωB97M-V, 1.68 (2.7%) in ωB97M(2) and 0.32 (2.1%) in CCSD(T) (on the 1 that gave a value). No scored case had Rh or Ir.", "enthalpy_at_25_°C_eV": {"ωB97M-V": 0.44, "ωB97M(2)": 1.09}}}, "doses": [{"dose": "[RhCl(CO)2]2", "sum": "1/2 [RhCl(CO)2]2(g) + 1/2 Si* → Rh(s) + 1/2 SiCl2(g) + 2 CO(g)", "steps": [{"step": "[RhCl(CO)2]2(g) → 2 RhCl(CO)2*", "times": "1/2", "rev-vdW-DF2": [-5.65, 0.0, 3.6, 3.6, 3.5], "r²SCAN+rVV10": [-6.49, 0.0, 3.6, 3.6, 3.5], "optB88-vdW": [-5.53, 0.0, 3.6, 3.6, 3.5], "RPBE": [-3.07, 0.0, 3.6, 3.5, 2.6]}, {"step": "RhCl(CO)2* → RhCl(CO)* + CO*", "rev-vdW-DF2": [-0.35, 0.05, 12.2, 12.3, 12.4], "r²SCAN+rVV10": [-0.36, 0.04, 12.4, 12.5, 12.5], "optB88-vdW": [-0.35, 0.04, 12.3, 12.4, 12.5], "RPBE": [-0.4, 0.04, 12.4, 12.4, 12.5], "bonds_at_the_saddle": "Rh–C 2.43 Å", "log10_prefactor": 12.8}, {"step": "RhCl(CO)* → RhCl* + CO*", "rev-vdW-DF2": [0.1, 0.39, 8.8, 9.5, 10.0], "r²SCAN+rVV10": [0.17, 0.36, 9.1, 9.8, 10.3], "optB88-vdW": [0.09, 0.39, 8.8, 9.5, 10.1], "RPBE": [-0.09, 0.41, 8.5, 9.3, 9.8], "bonds_at_the_saddle": "Rh–C 2.72 Å", "log10_prefactor": 12.9}, {"step": "RhCl* → Rh* + Cl*", "rev-vdW-DF2": [-0.23, 0.17, 10.5, 10.8, 11.0], "r²SCAN+rVV10": [-0.38, 0.08, 11.5, 11.7, 11.7], "optB88-vdW": [-0.2, 0.17, 10.5, 10.8, 11.0], "RPBE": [0.12, 0.41, 8.0, 8.7, 9.3], "bonds_at_the_saddle": "Rh–Cl 2.54 Å", "log10_prefactor": 12.3}, {"step": "CO* → CO(g)", "times": "2", "rev-vdW-DF2": [2.12, 2.12, -6.1, -2.3, 0.3], "r²SCAN+rVV10": [2.33, 2.33, -8.4, -4.2, -1.3], "optB88-vdW": [2.06, 2.06, -5.5, -1.8, 0.7], "RPBE": [1.66, 1.66, -1.3, 1.7, 3.7], "log10_prefactor": 16.3}, {"step": "Cl* + Si* → SiCl*", "times": "1/2", "rev-vdW-DF2": [0.25, 1.01, 2.1, 4.0, 5.3], "r²SCAN+rVV10": [0.38, 1.19, 0.2, 2.4, 4.0], "optB88-vdW": [0.2, 0.96, 2.7, 4.5, 5.7], "RPBE": [-0.19, 0.8, 4.4, 5.8, 6.9], "bonds_at_the_saddle": "Si–Cl 2.67 Å", "log10_prefactor": 12.9}, {"step": "SiCl* + Cl* → SiCl2*", "times": "1/2", "rev-vdW-DF2": [1.33, 1.52, -3.6, -0.8, 1.2], "r²SCAN+rVV10": [1.54, 1.7, -5.4, -2.3, -0.1], "optB88-vdW": [1.25, 1.48, -3.1, -0.4, 1.5], "RPBE": [1.23, 1.47, -3.0, -0.2, 1.7], "bonds_at_the_saddle": "Si–Cl 2.31 Å", "log10_prefactor": 12.6}, {"step": "SiCl2* → SiCl2(g)", "times": "1/2", "rev-vdW-DF2": [3.6, 3.6, -20.5, -14.0, -9.5], "r²SCAN+rVV10": [4.21, 4.21, -27.0, -19.4, -14.1], "optB88-vdW": [3.52, 3.52, -19.6, -13.3, -8.9], "RPBE": [2.64, 2.64, -10.3, -5.6, -2.3], "log10_prefactor": 17.6}, {"step": "Rh* → Rh(s)", "reaction_energy_eV": {"rev-vdW-DF2": -0.83, "r²SCAN+rVV10": -0.84, "optB88-vdW": -0.76, "RPBE": -0.67}}]}, {"dose": "Si2H6", "sum": "1/4 Si2H6(g) → 3/4 H2(g) + 1/2 Si*", "steps": [{"step": "Si2H6(g) → SiHSiH* + 4 H*", "times": "1/4", "note": "No minimum was found for Si2H6*, whose pieces stand for it.", "rev-vdW-DF2": [-7.26, 0.0, 5.0, 5.0, 4.9], "r²SCAN+rVV10": [-8.25, 0.0, 5.0, 5.0, 4.9], "optB88-vdW": [-6.81, 0.0, 5.0, 5.0, 4.9], "RPBE": [-5.8, 0.0, 5.0, 5.0, 4.9]}, {"step": "SiHSiH* → 2 SiH*", "times": "1/4", "rev-vdW-DF2": [-0.04, 1.12, 1.1, 3.2, 4.6], "r²SCAN+rVV10": [-0.03, 1.25, -0.3, 2.1, 3.7], "optB88-vdW": [-0.06, 1.05, 1.9, 3.8, 5.2], "RPBE": [-0.03, 1.16, 0.7, 2.9, 4.4], "bonds_at_the_saddle": "Si–Si 4.09 Å", "log10_prefactor": 13.1}, {"step": "SiH* → Si* + H*", "times": "1/2", "rev-vdW-DF2": [-0.24, 0.55, 7.6, 8.5, 9.2], "r²SCAN+rVV10": [-0.27, 0.56, 7.4, 8.4, 9.1], "optB88-vdW": [-0.19, 0.57, 7.3, 8.3, 9.1], "RPBE": [-0.12, 0.6, 7.0, 8.1, 8.9], "bonds_at_the_saddle": "Si–H 1.56 Å", "log10_prefactor": 13.4}, {"step": "2 H* → H2*, with no saddle by assumption", "times": "3/4", "note": "Many starts of H2* fell apart as they relaxed on the learned potential PET-MAD, so the simulation lets it split and rejoin with no saddle, beside any path that has one. DFT didn't test that.", "reaction_energy_eV": {"rev-vdW-DF2": 0.99, "r²SCAN+rVV10": 1.2, "optB88-vdW": 0.89, "RPBE": 0.8}}, {"step": "H2* → H2(g)", "times": "3/4", "rev-vdW-DF2": [0.05, 0.05, 11.3, 11.2, 11.2], "r²SCAN+rVV10": [0.08, 0.08, 11.0, 11.0, 11.0], "optB88-vdW": [0.07, 0.07, 11.1, 11.1, 11.1], "RPBE": [-0.05, 0.0, 12.4, 12.1, 11.9], "log10_prefactor": 11.7}]}]}, "competing_reactions": {"fastest_steps_of_each_reactant_and_ligand": {"RhCl(CO)2*": [{"step": "RhCl(CO)2* → RhCl(CO)* + CO*", "values": "as above"}, {"step": "RhCl(CO)2* → Rh(CO)2* + Cl*", "rev-vdW-DF2": [-0.5, 0.09, 11.5, 11.6, 11.7], "r²SCAN+rVV10": [-0.59, 0.06, 11.8, 11.9, 12.0], "optB88-vdW": [-0.47, 0.1, 11.4, 11.5, 11.7], "RPBE": [-0.42, 0.14, 10.9, 11.2, 11.3], "bonds_at_the_saddle": "Rh–Cl 3.14 Å", "log10_prefactor": 12.4}, {"step": "RhCl(CO)2* + Si* → Rh(CO)2* + SiCl*", "rev-vdW-DF2": [-0.25, 0.82, 4.3, 5.8, 6.9], "r²SCAN+rVV10": [-0.21, 0.99, 2.5, 4.3, 5.6], "optB88-vdW": [-0.28, 0.76, 4.9, 6.3, 7.3], "RPBE": [-0.61, 0.64, 6.2, 7.4, 8.3], "bonds_at_the_saddle": "Rh–Cl 2.33 Å, Cl–Si 3.16 Å", "log10_prefactor": 13.0}, {"step": "RhCl(CO)2* → RhCl(CO)2(g)", "rev-vdW-DF2": [4.02, 4.02, -24.6, -17.2, -12.1], "r²SCAN+rVV10": [4.56, 4.56, -30.3, -22.0, -16.1], "optB88-vdW": [3.98, 3.98, -24.1, -16.9, -11.8], "RPBE": [2.44, 2.44, -7.8, -3.4, -0.3], "log10_prefactor": 18.1}], "CO*": [{"step": "CO* → CO(g)", "values": "as above"}, {"step": "CO* → C* + O*", "rev-vdW-DF2": [0.24, 2.0, -8.6, -5.0, -2.5], "r²SCAN+rVV10": [0.05, 2.01, -8.7, -5.1, -2.5], "optB88-vdW": [0.37, 2.13, -10.0, -6.1, -3.4], "RPBE": [0.64, 2.31, -11.9, -7.7, -4.8], "bonds_at_the_saddle": "C–O 1.87 Å", "log10_prefactor": 12.6}]}, "the_precursor_alone": {"about": "One dose and purge of the precursor on the clean face at 400 °C, in rev-vdW-DF2's simulation.", "gases_given_off_less_taken_up_per_nm2": {"CO(g)": 5100, "RhCl(CO)2(g)": -2600, "Cl2(g)": 1300, "[RhCl(CO)2]2(g)": -4.0, "Cl(g)": 0.021}, "left_on_each_nm2": {"Cl*": 6.9}, "doubt": "For its gases to leave at 400 °C, the model's crowding has to weaken their binding: Cl2's by at least 2.6 eV. On a real face they may stay, or react in another way.", "one_of_its_routes": "RhCl(CO)2(g) → Rh(s) + 1/2 Cl2(g) + 2 CO(g)", "steps": [{"step": "RhCl(CO)2(g) → RhCl(CO)2*", "rev-vdW-DF2": [-4.02, 0.0, -1.6, 0.5, 2.0], "r²SCAN+rVV10": [-4.56, 0.0, -2.8, -0.5, 1.1], "optB88-vdW": [-3.98, 0.0, -1.8, 0.4, 1.8], "RPBE": [-2.44, 0.0, 1.5, 3.0, 3.6]}, {"step": "RhCl(CO)2* → RhCl(CO)* + CO*", "values": "as above"}, {"step": "RhCl(CO)* → RhCl* + CO*", "values": "as above"}, {"step": "RhCl* → Rh* + Cl*", "values": "as above"}, {"step": "CO* → CO(g)", "times": "2", "values": "as above"}, {"step": "2 Cl* → Cl2(g)", "times": "1/2", "note": "No minimum was found for Cl2*, whose pieces stand for it.", "rev-vdW-DF2": [4.83, 4.83, -35.2, -26.4, -20.2], "r²SCAN+rVV10": [5.54, 5.54, -42.8, -32.6, -25.5], "optB88-vdW": [4.77, 4.77, -34.6, -25.9, -19.8], "RPBE": [3.73, 3.73, -23.5, -16.7, -12.0], "log10_prefactor": 16.1}, {"step": "Rh* → Rh(s)", "values": "as above"}]}, "by_thermodynamics": {"about": "Each reactant's most favourable overall reaction by itself or with the film, whatever its rate, among the calculated solids and this network's gases, by rev-vdW-DF2's free energy at 300 °C.", "[RhCl(CO)2]2": {"reaction": "[RhCl(CO)2]2(g) → 2 Rh(s) + 2 C(s) + 2 CO2(g) + Cl2(g)", "electronic energy, and free energy at 200, 300 and 400 °C with each gas at 1 bar, in eV": {"rev-vdW-DF2": [-0.03, -0.9, -1.07, -1.24], "r²SCAN+rVV10": [0.23, -0.64, -0.81, -0.98], "optB88-vdW": [0.19, -0.68, -0.85, -1.02], "RPBE": [0.94, 0.07, -0.1, -0.27]}, "agreement": "The functionals agree on the sign at 300 °C, where they differ by up to 0.97 eV, or 137% of its mean size."}, "Si2H6": {"reaction": "4 Rh(s) + Si2H6(g) → 2 Rh2Si(s) + 3 H2(g)", "electronic energy, and free energy at 200, 300 and 400 °C with each gas at 1 bar, in eV": {"rev-vdW-DF2": [-4.72, -5.75, -5.93, -6.13], "r²SCAN+rVV10": [-5.0, -6.02, -6.21, -6.4], "optB88-vdW": [-4.33, -5.35, -5.54, -5.74], "RPBE": [-4.35, -5.38, -5.56, -5.76]}, "agreement": "The functionals agree on the sign at 300 °C, where they differ by up to 0.67 eV, or 12% of its mean size."}}, "decomposition_in_the_gas": {"method": "Single points in Gaussian bases in our DFT code, on PBE0-D3(BJ) structures, for the single steps that a search with the learned potential OrbMol-v2 found likeliest. Saddles have transition-state theory's rates, and bonds that break without one a ceiling, from rejoining at every collision. The rates are for 10 Pa of the vapour in 100 Pa of N2, and are forward ones alone, so less is lost where the products rejoin. Surfaces, chains and routes of several steps aren't counted, and can be far faster. Against 5 measured rates of silanes' and aluminium alkyls' eliminations at high pressure, the rates were off by a mean factor of 18.1 in ωB97M-V, 19.8 in PBE0-D3(BJ) and 86.0 in r²SCAN-D4. As free-energy barriers, in ωB97M-V, 8 differences between them of over 0.2 eV (0.68 on average) were 29% off, and 100% had the right sign. So ωB97M-V missed our pass mark (tenfold, with differences under 50% off and 85% right in sign). No transition metal's rate was checked, nor the slowing at low pressure. These rates aren't in the simulation.", "[RhCl(CO)2]2": {"fastest_at_400_°C": "Rh2Cl2(CO)4 → Rh2Cl2(CO)3 + CO", "log10 of a ceiling on the calculated channels' forward rate per second at 200, 300 and 400 °C": {"ωB97M-V": [-3.2, 0.6, 3.3], "PBE0-D3(BJ)": [-6.4, -2.0, 1.1], "r²SCAN-D4": [-8.6, -3.8, -0.5], "ωB97M(2)": [-6.1, -1.8, 1.2]}, "notes_on_the_results": {"doubts": ["The splitting of Rh2Cl2(CO)4 isn't counted as decomposition. In ωB97M-V, under 0.1% of the formula units in 10 Pa are single RhCl(CO)2 at 100 °C, and 0.156% at 400 °C. The total lacks their reactions with each other, and the oligomers' own channels, but for a neutral ligand's loss."]}}, "Si2H6": {"fastest_at_400_°C": "Si2H6 → SiH4 + SiH2", "doubts": ["Some of these results are doubtful; see the notes after them."], "log10 of the calculated channels' forward rate per second at 200, 300 and 400 °C": {"ωB97M-V": [-7.6, -3.8, -1.2], "PBE0-D3(BJ)": [-9.8, -5.4, -2.5], "r²SCAN-D4": [-9.9, -5.5, -2.6], "ωB97M(2)": [-8.0, -4.1, -1.5], "CCSD(T)": [-8.0, -4.1, -1.5]}, "notes_on_the_results": {"doubts": ["This molecule is one of the check's. At 327 °C and high pressure, ωB97M-V's rate for single molecules is 25 times too fast."]}}}}, "simulated_growth": {"about": "Simulated every 25 °C. Growth is the metal's atoms a nm² in the last cycle, and counts from 0.15. It's unlimited, as in chemical vapour deposition, if it's over 30 or if a dose of the precursor by itself still deposits over a quarter as much after 200 to 1,900 s of it, on the shared steps, which lack any traps or routes that this cycle's add. That deposit may then still be changing, by tenfold or more. What one reactant deposits otherwise is named at about that share, and etching is a net loss of the metal. Such rates assume an endless supply of gas. Self-limited growth needn't be saturated, since the cycle may clear the residues that stop a reactant by itself. A window is where growth is self-limited, the metal's share of the deposit is within 9 at.% of the film's, the precursor doesn't go on depositing with its residues, and no foreign solid is named. One is named only if it's favoured at the end of every dose (in unlimited growth, of the precursor's), among the elements and the incomplete set of compounds, nearly all binary, that were calculated. The face also has to hold over one atom a nm² of each of its foreign elements, even if only in whole ligands, so a solid may be favoured within a window too. Of several, the one that gains most for each of its atoms is named, though another may be more stable. Where the cycles swing, and no solid passes that test in all of them, one that passes it in over half of them is named. All four functionals put every checked deposition from a halide, a carbonyl or RuO4 too far uphill, by about half of its enthalpy's mean size, so a lack of growth, or etching, may be false even where they agree.", "doubt": "The precursor's carbon has no sink in the model's main runs, so any that stays shuts the face, and limits the growth by assumption. A lack of deposition by the precursor alone, or a window's upper end, is therefore no sign that it's stable. In the other limit, if its carbon can also become graphite with no barrier, which may be too easy, the precursor alone first goes on depositing at 200 °C in rev-vdW-DF2. Only bare C atoms and chains become graphite, so any other fragments can jam the face, and delay that by over 100 K. RhCl3 (which is assumed to be as volatile as RhI3) leaves as fast as its vapour pressure in the model allows at 475 to 575 °C in rev-vdW-DF2; 550 to 650 °C in r²SCAN+rVV10; 525 to 650 °C in optB88-vdW. That rate is an upper bound, and the pressure can be several powers of ten off, so any etching, onset or end of growth there is unsure. At 125 to 200 °C in rev-vdW-DF2; 150 to 275 °C in r²SCAN+rVV10; 200 °C in optB88-vdW; 150 to 175 °C in RPBE growth counts as unlimited only because it's over 30 atoms a nm². It may be saturated, since one layer of Si or B can reduce about 70. At 75 °C in optB88-vdW the cycles don't settle, but swing, and their mean is given. Such swings need the model's uniform layer, and may not be real.", "rev-vdW-DF2": {"°C": [100, 150, 200, 250, 300, 350, 400], "Rh in a cycle": [7.1, 31, 32, 49, 120, 560, 2600], "Rh from the precursor alone, with no sink for its carbon": [0, 0.011, 0.39, 7.4, 78, 530, 2600], "Rh from the precursor alone, if its residues can form solids, and its carbon graphite, with no barrier": [0, 0.011, 0.39, 7.4, 78, 530, 2600], "where_the_layer_swings_from_cycle_to_cycle_so_that_the_last_ones'_mean_is_given": "100 °C", "C left in broken ligands by its first dose": [0, 0, 0, 0, 0, 0, 0], "at_50_°C_where_the_cycles_give_no_growth": {"left_on_each_nm2": {"Si*": 12, "CO*": 10, "SiCl*": 3.0}, "most_limiting_step": "The face is still slowly filling with Cl, of which the doses remove less than they bring."}}, "r²SCAN+rVV10": {"outcomes": {"50 °C": "no growth of Rh, with solid RhSi favoured", "75 to 125 °C": "self-limited growth, with solid RhSi favoured", "150 °C": "unlimited growth, with solid Rh5Si3 favoured", "175 to 275 °C": "unlimited growth, with solid Rh2Si favoured", "300 to 650 °C": "unlimited growth"}, "°C": [100, 150, 200, 250, 300, 350, 400], "Rh in a cycle": [1.3, 31, 31, 32, 38, 66, 170], "Rh from the precursor alone, with no sink for its carbon": [0, 0, 0, 0.075, 1.3, 15, 120], "Rh from the precursor alone, if its residues can form solids, and its carbon graphite, with no barrier": [0, 0, 0, 0.075, 1.3, 15, 120], "C left in broken ligands by its first dose": [0, 0, 0, 0, 0, 0, 0], "at_50_°C_where_the_cycles_give_no_growth": {"left_on_each_nm2": {"Si*": 17, "CO*": 12, "H*": 9.3, "SiH*": 0.31}, "most_limiting_step": "CO* → CO(g), in the dose and purge of Si2H6. Its barrier on the bare face is 2.33 eV. Made ten times faster both ways, it raises the growth a few cycles later from 0.021 to 0.13, the most of 9 tried that pile up no residue. Over the last 20 of 200 more cycles the mean growth is 0.13 with that haste, and 0.021 without."}}, "optB88-vdW": {"outcomes": {"50 to 100 °C": "self-limited growth, with solid RhSi favoured", "125 to 175 °C": "self-limited growth, with solid Rh2Si favoured", "200 °C": "unlimited growth, with solid Rh2Si favoured", "225 to 650 °C": "unlimited growth"}, "°C": [100, 150, 200, 250, 300, 350, 400], "Rh in a cycle": [22, 29, 31, 52, 100, 430, 1900], "Rh from the precursor alone, with no sink for its carbon": [0, 0.011, 0.4, 6.8, 63, 400, 1900], "Rh from the precursor alone, if its residues can form solids, and its carbon graphite, with no barrier": [0, 0.011, 0.4, 6.8, 63, 400, 1900], "where_the_layer_swings_from_cycle_to_cycle_so_that_the_last_ones'_mean_is_given": "75 °C", "C left in broken ligands by its first dose": [0, 0, 0, 0, 0, 0, 0]}, "RPBE": {"outcomes": {"50 °C": "self-limited growth, with solid RhSi favoured", "75 °C": "self-limited growth, with solid Rh5Si3 favoured", "100 to 125 °C": "self-limited growth, with solid Rh2Si favoured", "150 °C": "unlimited growth, with solid Rh2Si favoured", "175 to 650 °C": "unlimited growth"}, "°C": [100, 150, 200, 250, 300, 350, 400], "Rh in a cycle": [29, 30, 34, 68, 360, 1800, 6300], "Rh from the precursor alone, with no sink for its carbon": [0, 0.097, 2.5, 36, 320, 1800, 6300], "Rh from the precursor alone, if its residues can form solids, and its carbon graphite, with no barrier": [0, 0.097, 2.5, 36, 320, 1800, 6300], "C left in broken ligands by its first dose": [0, 0, 0, 0, 0, 0, 0]}, "rev-vdW-DF2, if every adsorbate crowds every other": {"50 to 650 °C": "no growth of Rh, with solid RhSi favoured"}, "rev-vdW-DF2, if a metal atom can join or leave the film with one halogen, as at a kink": {"50 °C": "no growth of Rh, with solid RhSi favoured", "75 to 100 °C": "self-limited growth, with solid RhSi favoured", "125 to 225 °C": "unlimited growth, with solid Rh2Si favoured", "250 to 650 °C": "unlimited growth"}}, "one_simulated_cycle": {"about": "The mean of the last 38 of the 100 cycles, which swing, of rev-vdW-DF2's simulation at 100 °C, on each nm². Only the largest amounts are given.", "doses": [{"dose": "[RhCl(CO)2]2", "gases_given_off_less_taken_up": {"CO(g)": 14, "[RhCl(CO)2]2(g)": -3.5, "SiCl2(g)": 2.0, "HCl(g)": 0.076, "SiHCl3(g)": 0.024}, "left_after_its_purge": {"CO*": 10, "Si*": 10, "SiCl*": 4.4}}, {"dose": "Si2H6", "gases_given_off_less_taken_up": {"H2(g)": 4.0, "Si2H6(g)": -1.5, "SiHCl3(g)": 0.97, "SiH3Cl(g)": 0.026, "CO(g)": 0.013}, "left_after_its_purge": {"Si*": 15, "CO*": 10, "SiCl*": 1.4, "H*": 0.1}}]}, "simulated_window_up_to_400_°C": {"rev-vdW-DF2": "none", "r²SCAN+rVV10": "none", "optB88-vdW": "none", "RPBE": "none", "agreement": "No functional has one.", "rev-vdW-DF2, if every adsorbate crowds every other": "none", "rev-vdW-DF2, if a metal atom can join or leave the film with one halogen, as at a kink": "none", "self-limited growth, without the window's other conditions": {"rev-vdW-DF2": "75 to 100 °C", "r²SCAN+rVV10": "75 to 125 °C", "optB88-vdW": "50 to 175 °C", "RPBE": "50 to 125 °C"}}}